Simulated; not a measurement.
{"formula": "Ba4Ag3Ge20", "space_group": "Pm-3n", "property": "relaxed structure and ground state", "method": {"name": "r²SCAN0", "program": "dft", "in_general": "The crystal is relaxed with density functional theory in a plane-wave PAW code, using r²SCAN0, a hybrid of r²SCAN with a quarter of exact exchange, with spin. DFT starts from a learned potential's guess (PET-MAD or PET-OMat) where that lies near the starting structure, and from the starting structure too where the guess goes far. A few collinear magnetic orders are tried wherever a moment survives, and the relaxation keeps the starting symmetry unless such an order lowers it. All this is at 0 K, for perfectly ordered crystals, without zero-point energy, spin–orbit coupling, a Hubbard U or long-range dispersion forces. Here r²SCAN relaxes each crystal first and searches its magnetic orders. r²SCAN0 then relaxes it again on a coarser k-mesh, and its energy is corrected to the usual mesh by the change that r²SCAN shows between the two. In HSE06, where we tested it, that leaves an error of about 2 meV per atom in an insulator, and up to 20 in a metal. Where both functionals give a crystal no moments and a gap of over 0.15 eV, and r²SCAN shows that the coarser mesh displaces its structure, that is corrected in the same way."}, "notes": ["r²SCAN0 began from r²SCAN's result, and ran on a coarser k-mesh. Its energy is corrected to the usual mesh by the change that r²SCAN shows between the two, which in a metal leaves it uncertain by 5 to 20 meV per atom."], "values": {"volume_Å3_per_atom": 23.53, "density_g_per_cm3": 6.08, "formation_energy_eV_per_atom": -0.286, "band_gap_eV": 0.0, "magnetic_order": "none"}, "structure": {"cell": {"a": 10.83}, "sites": [["Ba", "2a", 0, 0, 0], ["Ba", "6c", 0.25, 0, 0.5], ["Ag", "6d", 0.25, 0.5, 0], ["Ge", "16i", 0.1834, 0.1834, 0.1834], ["Ge", "24k", 0, 0.1151, 0.3057]], "relaxed_in": "r²SCAN0", "starting_structure": "a calculated one from the Materials Project", "before_relaxation": {"space_group": "Pm-3n", "cell": {"a": 11.02}, "sites": [["Ba", "2a", 0, 0, 0], ["Ba", "6c", 0.25, 0, 0.5], ["Ag", "6d", 0.25, 0.5, 0], ["Ge", "16i", 0.1829, 0.1829, 0.1829], ["Ge", "24k", 0, 0.1152, 0.3073]]}}, "notes_on_the_results": {"notes": ["Relaxed Ba₄Ag₃Ge₂₀: space group Pm-3n, 54 atoms in the primitive cell, 23.53 Å³ per atom, 6.08 g/cm³", "Neighbours: Ba1 has 20 Ge (8 at 3.44 and 12 at 3.54 Å). Ba2 has 20 Ge (8 at 3.65, 8 at 4.03 and 4 at 4.21 Å) and 4 Ag at 3.83 Å. Ag has 4 Ge at 2.56 Å and 4 Ba at 3.83 Å. Ge1 has 4 Ge at 2.50 Å, 4 Ba (1 at 3.44 and 3 at 4.03 Å) and 3 Ag at 4.03 Å [9 more Ge at 3.97 to 4.07 Å]. Ge2 has 3 Ge (1 at 2.49 and 2 at 2.50 Å), 1 Ag at 2.56 Å and 4 Ba (1 at 3.54, 2 at 3.65 and 1 at 4.21 Å) [11 more Ge at 4.02 to 4.21 Å].", "Formation energy: −0.286 eV per atom, from bcc Ba (space group Im-3m), fcc Ag (space group Fm-3m) and Ge (space group Fd-3m).", "Magnetism: no moments.", "r²SCAN had relaxed the crystal to 23.85 Å³ per atom.", "Band gap (r²SCAN0): none, so it is a metal."]}, "run_times": {"this_calculation": ["The learned potential PET-MAD, first guess at the structure, which DFT may not use (54 atoms): 9 s on 4 vCPUs (AMD EPYC).", "r²SCAN single point, 3 runs (54 atoms): from 24 s (5×5×5 k-mesh) to 27 s (3×3×3 k-mesh, spin-polarised) on 16 vCPUs, summing to 76 s.", "r²SCAN single point (54 atoms, 4 k-points): 29 s on 4 vCPUs (Intel Xeon).", "r²SCAN relaxation (54 atoms, 32 k-points, 4 steps): 29 s on 16 vCPUs (AMD EPYC).", "r²SCAN0 relaxation (54 atoms, 4 k-points, 4 steps): 24 min on 32 vCPUs (Intel Xeon).", "Together these used 14 vCPU-hours."]}}